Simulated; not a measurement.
{"formula": "ZnTe5", "space_group": "Cmmm", "property": "relaxed structure and formation energy", "method": {"name": "r²SCAN+rVV10", "program": "dft"}, "notes": ["A learned potential took the relaxation's first steps, and DFT finished it. No distortion of lower symmetry was looked for, except any that an order of spins or orbitals brings, so the crystal may be unstable against one.", "The values with spin–orbit coupling rest on a further run, with no atom moved. All the others leave it out.", "The hull is built from a list of measured and predicted phases of these elements, in the same method. Most of those were relaxed by a learned potential and then loosely by DFT, which in a few left the potential's cell as it was.", "The states at the Fermi level are averaged over about 0.1 eV.", "A label such as Te1 counts that element's sites, in the structure's order.", "The formation energy is relative to hcp Zn and trigonal Te.", "Our list of phases has no other structure of this formula, so none was compared."], "values": {"formation_energy_eV_per_atom": -0.047, "energy_above_hull_meV_per_atom": 131, "cohesive_energy_eV_per_atom": 2.41, "band_gap_eV": 0.0, "states_at_fermi_level_per_eV_per_atom": 0.37, "unenhanced_sommerfeld_coefficient_mJ_per_K2_per_mol_of_atoms": 0.88, "density_g_per_cm3": 6.54, "volume_Å3_per_atom": 29.76, "magnetic_order": "none", "formation_energy_with_spin_orbit_eV_per_atom": -0.045, "band_gap_with_spin_orbit_eV": 0.0, "states_at_fermi_level_with_spin_orbit_per_eV_per_atom": 0.4, "dimensions_of_bonding": 3, "is_polar": false, "nearest_neighbours_Å": {"Zn–Te": 2.83, "Te–Te": 3.01}, "neighbours": {"Zn": "6 Te (4 at 2.83 and 2 at 3.04 Å) [ZnTe₆ octahedron, angles 86 to 94°]", "Te1": "4 Te at 3.01 Å and 2 Zn at 3.04 Å", "Te2": "2 Zn at 2.83 Å and 2 Te at 3.05 Å", "Te3": "6 Te (2 at 3.01, 2 at 3.05 and 2 at 3.43 Å)"}, "lowest_mixture_of_other_formulas": [{"formula": "Te", "share_of_atoms": 0.667}, {"formula": "ZnTe", "space_group": "F-43m", "share_of_atoms": 0.333, "formation_energy_eV_per_atom": -0.534, "structure_is_from": "the Materials Project"}], "energy_above_that_mixture_meV_per_atom": 131}, "structure": {"cell": {"a": 4.136, "b": 14.205, "c": 6.08}, "sites": [["Zn", "2a", 0, 0, 0], ["Te", "2d", 0, 0, 0.5], ["Te", "4i", 0, 0.3635, 0], ["Te", "4j", 0, 0.3463, 0.5]], "relaxed_in": "r²SCAN+rVV10", "before_relaxation": {"source": "a calculated one from the Alexandria database", "space_group": "Cmmm", "cell": {"a": 4.197, "b": 14.313, "c": 6.137}, "sites": [["Zn", "2a", 0, 0, 0], ["Te", "2d", 0, 0, 0.5], ["Te", "4i", 0, 0.3623, 0], ["Te", "4j", 0, 0.3484, 0.5]]}}, "notes_on_the_results": {"notes": ["Through its 6 Te, Zn shares edges with 2 Zn, and corners with 2 Zn (Zn–Te–Zn 180°).", "The strongest bonds, judged by their lengths, form a three-dimensional network, which would be layers without the Te–Te bonds of 3.43 Å or more.", "No lower state came from starting with parallel or opposed spins."], "on_the_method": {"known_error": "On compounds with a large volume per atom in our tests, it missed measured formation enthalpies by 0.06 eV per atom and volumes by 1.7% on average. Its competing phases and elements may have used any of our builds. Put on one zero, their energies agreed within 0.13 meV per atom in nine of ten, but about one magnetic run in fifty ended in another state."}}, "run_times": {"relaxation_and_ground_state": ["The learned potential PET-MAD, first guess at the structure, which DFT may not use (6 atoms): 12 s on 4 vCPUs (AMD EPYC).", "r²SCAN+rVV10 single point, 7 runs (6 atoms): from 8 s (200 k-points, light settings) to 18 s (200 k-points, spin-polarised, light settings) on 4 vCPUs (AMD EPYC), summing to 85 s.", "r²SCAN+rVV10 single point, 4 runs (12 atoms, spin-polarised, light settings): from 5 s (96 k-points) to 9 s (100 k-points) on 16 vCPUs (AMD EPYC), summing to 28 s.", "r²SCAN+rVV10 relaxation, 3 runs (6 atoms): from 8 s (216 k-points, 6 steps) to 13 s (480 k-points, 6 steps) on 16 vCPUs (AMD EPYC), summing to 34 s.", "r²SCAN+rVV10 single point with band energies (6 atoms, 320 k-points, bands at 244 k-points): 9 s on 16 vCPUs (AMD EPYC).", "r²SCAN+rVV10 single point with density of states (6 atoms, 135 k-points, 1,080-point k-mesh for the density of states): 8 s on 16 vCPUs (AMD EPYC).", "r²SCAN+rVV10+SOC single point with density of states (6 atoms, 135 k-points, 1,080-point k-mesh for the density of states): 17 s on 16 vCPUs (AMD EPYC).", "Together these used 32 vCPU-minutes."]}}